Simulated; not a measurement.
{"material": "amorphous Zn₆₀Sn₃₂Al₈ oxide", "nominal_atomic_percent": {"Al": 3.39, "O": 57.63, "Sn": 13.56, "Zn": 25.42}, "how_its_cells_were_made": "The learned potential PET-MAD-S 1.6 cooled 6 melts of about 98 atoms (starting temperature 3100 to 3600 K) at 69 to 80 K/ps, with its pressure corrected to DFT's, to 45% of their starting temperature, and then to 300 K in a few ps. VASP, in r²SCAN+rVV10 without spin, then relaxed each glass's atoms and volume at 0 K. Springs kept the hot anions from pairing. So fast a quench leaves more disorder than a real glass has, and the composition may really crystallise or unmix.", "cell": "Number 1 of 6. One cell's values scatter about the glass's.", "atoms_in_the_cell": {"Al": 4, "O": 57, "Sn": 13, "Zn": 25}, "structure": {"method": "A learned potential's quench, last relaxed in r²SCAN+rVV10 by our DFT code.", "cubic_cell_side_angstrom": 10.743, "positions_angstrom": {"Al": [[5.87, 1.65, 5.76], [1.96, 9.42, 9.54], [4.38, 8.55, 0.58], [4.06, 7.59, 3.46]], "O": [[1.31, 2.05, 2.85], [2.16, 7.93, 8.65], [10.15, 4.82, 1.65], [1.25, 4.48, 3.9], [6.23, 3.32, 5.23], [6.63, 1.52, 1.95], [0.4, 1.79, 7.76], [4.67, 0.33, 6.07], [3.67, 2.47, 7.98], [2.51, 0.25, 8.98], [5.12, 6.55, 4.35], [7.48, 6.78, 2.3], [5.87, 2.5, 10.03], [10.25, 8.09, 6.91], [10.16, 10.06, 4.72], [7.29, 9.31, 3.23], [6.73, 4.02, 2.53], [7.21, 9.07, 5.81], [1.65, 9.9, 3.38], [7.59, 3.85, 8.04], [2.12, 3.78, 0.37], [4.32, 7.24, 1.77], [5.32, 10.48, 9.16], [1.8, 6.98, 6.21], [4.29, 1.22, 3.57], [4.96, 4.8, 0.44], [7.55, 5.13, 10.61], [3.48, 4.27, 5.46], [2.72, 9.11, 0.35], [10.17, 3.83, 9.65], [5.16, 5.22, 7.86], [0.32, 0.99, 0.54], [5.0, 8.28, 7.22], [5.55, 7.76, 10.25], [10.32, 6.59, 9.67], [2.32, 7.4, 3.71], [4.49, 9.28, 3.81], [3.98, 3.86, 2.73], [5.4, 9.87, 1.07], [7.61, 6.64, 8.37], [0.21, 9.65, 9.4], [10.46, 8.13, 1.69], [8.45, 9.57, 0.5], [9.26, 1.54, 2.74], [10.33, 6.96, 4.31], [7.73, 6.34, 5.68], [8.69, 1.2, 9.85], [3.81, 1.66, 0.7], [7.62, 9.31, 8.38], [2.15, 9.59, 6.04], [9.11, 3.8, 4.28], [1.76, 5.0, 8.4], [2.18, 1.52, 5.35], [6.79, 1.17, 7.17], [1.68, 6.35, 1.11], [6.96, 0.92, 4.49], [10.06, 5.25, 7.21]], "Sn": [[5.3, 2.97, 1.31], [3.17, 10.62, 4.63], [0.7, 8.5, 5.01], [2.65, 2.99, 4.05], [4.22, 1.33, 9.52], [6.02, 10.01, 7.3], [8.76, 5.15, 9.01], [0.73, 6.71, 7.89], [0.66, 5.01, 0.0], [8.27, 7.92, 7.04], [10.57, 0.88, 9.4], [7.7, 2.59, 3.58], [5.78, 10.62, 2.84]], "Zn": [[3.45, 4.35, 7.51], [8.87, 0.72, 1.02], [6.11, 6.42, 0.91], [5.92, 4.39, 9.46], [2.29, 5.75, 4.87], [3.26, 5.26, 1.28], [9.47, 5.45, 5.25], [2.26, 1.26, 7.25], [0.33, 6.35, 2.64], [1.9, 1.97, 0.99], [6.7, 4.84, 6.59], [6.89, 7.4, 4.16], [10.57, 3.4, 2.99], [8.56, 8.39, 2.08], [0.39, 3.67, 7.87], [7.43, 2.03, 8.75], [6.81, 9.52, 10.23], [8.31, 10.19, 4.67], [8.25, 5.09, 1.71], [3.18, 8.22, 6.98], [5.18, 4.66, 4.17], [9.96, 8.47, 10.57], [0.2, 0.52, 3.4], [5.57, 7.0, 8.52], [1.62, 8.57, 1.87]]}}, "density": {"method": "The volume that VASP's r²SCAN+rVV10 gave after the learned potential's quench.", "known_error": "It was 4% from the measured density (root mean square) in 45 oxide glasses and dense films.", "g_per_cm3": 5.62}, "thermal_conductivity": {"method": "Calculated by the harmonic theory of Allen and Feldman, in r²SCAN+rVV10 without spin, by our plane-wave PAW DFT code. That relaxed the cell's atoms again at its volume, to 0.003 eV/Å, and found its force constants by perturbation theory, at 500 eV and Γ. They were interpolated to 4×4×4 wavevectors, with the long-ranged forces of the Born charges. A mode's diffusivity sums its couplings to the others by the heat flux, and we gave that sum's delta function a Gaussian's standard deviation of 1.1 meV, which is four spacings of the lower half of the modes. The modes have Bose–Einstein statistics, and the structure is frozen at every temperature. Anharmonicity, the long free paths of sound waves, any electrons' heat and a film's interfaces are left out.", "known_error": "It usually reads low, and it failed its check on films. For about 55 bulk oxide glasses at room temperature, it gave a median 0.8 of the measured value, and 0.65 to 1.1 for eight in ten. About a quarter of those were measured as diffusivities, which we multiplied by our own heat capacities. For 19 oxide and nitride films the median was 0.8 too, but that range was 0.5 to 1.6, and it predicted the changes between one laboratory's films no better than assuming none. In–Zn and In–Ga–Zn oxides read 0.45 to 0.75, and no oxide of Hf or Zr could be checked. Other temperatures are nearly unchecked, and the cold values can be much lower still, as Si₃N₄'s was at 100 K.", "at_300_k_w_per_m_k": 0.714, "along_x_y_and_z_at_300_k_w_per_m_k": [0.758, 0.718, 0.665], "by_temperature_w_per_m_k": {"100 K": 0.407, "150 K": 0.53, "200 K": 0.614, "250 K": 0.673, "300 K": 0.714, "400 K": 0.764, "500 K": 0.791, "600 K": 0.807}}, "dielectric_response": {"method": "Perturbation theory in r²SCAN+rVV10 by our DFT code, on a shifted 2×2×2 mesh, with the ions' part from the harmonic modes at Γ. One soft mode can dominate that part in a cell.", "known_error": "These weren't themselves checked against measurements. In 356 oxide cells both constants were a median 2% above those of a method in VASP, whose static constant erred by about 25% against measured oxides. That one was 1.6 to 1.8 times too high for five of nine films with much La or Zr, and only 0.4 to 0.6 of the four highest measured constants, those of Nb₂O₅, SrTa₂O₆, LaLuO₃ and a bismuth borate.", "electronic_dielectric_constant": 3.94, "static_dielectric_constant": 13.2, "mean_born_charges_e": {"Al": 2.71, "O": -2.01, "Sn": 3.86, "Zn": 2.13}}, "run_times": ["r²SCAN+rVV10 relaxation, perturbation theory with a field and Allen–Feldman sums in our DFT code (99 atoms): 573 s on 16 vCPUs (AMD EPYC)."]}